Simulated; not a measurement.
{"formula": "Rb2AgCaBr6", "space_group": "P4/mmm", "property": "relaxed structure and formation energy", "method": {"name": "r²SCAN+rVV10", "program": "dft"}, "notes": ["A learned potential took the relaxation's first steps, and DFT finished it. No distortion of lower symmetry was looked for, except any that an order of spins or orbitals brings, so the crystal may be unstable against one.", "The hull is built from a list of measured and predicted phases of these elements, in the same method. Most of those were relaxed by a learned potential and then loosely by DFT, which in a few left the potential's cell as it was.", "In our tests the cohesive energies of 22 transition metals missed by 0.4 eV per atom on average, and a compound carries its elements' errors in proportion.", "The states at the Fermi level are averaged over about 0.1 eV.", "A label such as Br1 counts that element's sites, in the structure's order.", "The formation energy is relative to bcc Rb, fcc Ag, fcc Ca and solid Br₂.", "Our list of phases has no other structure of this formula, so none was compared."], "caution": "Some of these results are doubtful; see the notes after them.", "structure": {"cell": {"a": 5.495, "c": 10.951}, "sites": [["Rb", "2g", 0, 0, 0.2369], ["Ag", "1c", 0.5, 0.5, 0], ["Ca", "1d", 0.5, 0.5, 0.5], ["Br", "2e", 0, 0.5, 0.5], ["Br", "2f", 0, 0.5, 0], ["Br", "2h", 0.5, 0.5, 0.2407]], "relaxed_in": "r²SCAN+rVV10", "before_relaxation": {"source": "a calculated one from the Alexandria database", "space_group": "P4/mmm", "cell": {"a": 5.603, "c": 11.199}, "sites": [["Rb", "2g", 0, 0, 0.235], ["Ag", "1c", 0.5, 0.5, 0], ["Ca", "1d", 0.5, 0.5, 0.5], ["Br", "2e", 0, 0.5, 0.5], ["Br", "2f", 0, 0.5, 0], ["Br", "2h", 0.5, 0.5, 0.241]]}}, "values": {"formation_energy_eV_per_atom": -1.576, "energy_above_hull_meV_per_atom": 55, "cohesive_energy_eV_per_atom": 3.17, "band_gap_eV": 0.0, "states_at_fermi_level_per_eV_per_atom": 0.33, "unenhanced_sommerfeld_coefficient_mJ_per_K2_per_mol_of_atoms": 0.77, "density_g_per_cm3": 4.01, "volume_Å3_per_atom": 33.07, "magnetic_order": "none", "dimensions_of_bonding": 3, "is_polar": false, "nearest_neighbours_Å": {"Ag–Br": 2.64, "Ca–Br": 2.75, "Rb–Br": 3.78}, "neighbours": {"Rb": "12 Br (4 at 3.78, 4 at 3.89 and 4 at 3.98 Å) [RbBr₁₂ cuboctahedron]", "Ag": "6 Br (2 at 2.64 and 4 at 2.75 Å) [AgBr₆ octahedron]", "Ca": "6 Br (4 at 2.75 and 2 at 2.84 Å) [CaBr₆ octahedron]", "Br1": "2 Ca at 2.75 Å (180° apart) and 4 Rb at 3.98 Å", "Br2": "2 Ag at 2.75 Å (180° apart) and 4 Rb at 3.78 Å", "Br3": "1 Ag at 2.64 Å, 1 Ca at 2.84 Å and 4 Rb at 3.89 Å"}, "lowest_mixture_of_other_formulas": [{"formula": "RbAgBr3", "space_group": "P4mm", "share_of_atoms": 0.5, "formation_energy_eV_per_atom": -1.043, "structure_is_from": "the Materials Project"}, {"formula": "RbCaBr3", "space_group": "Cmcm", "share_of_atoms": 0.5, "formation_energy_eV_per_atom": -2.219, "structure_is_by_analogy": true}], "energy_above_that_mixture_meV_per_atom": 55}, "notes_on_the_results": {"notes": ["Through its 6 Br, Ag shares corners with 4 Ag (Ag–Br–Ag 180°) and 2 Ca. Through its 6 Br, Ca shares corners with 2 Ag and 4 Ca (Ca–Br–Ca 180°). That count leaves out Rb.", "Weak moments appear on a coarse mesh of k-points, but not on the finest.", "By the formula's charges, there are holes on its Ag or its anions, which r²SCAN+rVV10 may spread too far. So the real crystal may have moments or a gap, as most other salts with such holes do in our calculations."], "on_the_method": {"known_error": "On compounds with a large volume per atom in our tests, it missed measured formation enthalpies by 0.06 eV per atom and volumes by 1.7% on average. Its competing phases and elements may have used any of our builds. Put on one zero, their energies agreed within 0.13 meV per atom in nine of ten, but about one magnetic run in fifty ended in another state."}}, "run_times": {"relaxation_and_ground_state": ["The learned potential PET-MAD, first guess at the structure, which DFT may not use (10 atoms): 14 s on 4 vCPUs (AMD EPYC).", "r²SCAN+rVV10 single point, 6 runs (10 atoms): from 9 s (100 k-points, light settings) to 24 s (100 k-points, spin-polarised, light settings) on 4 vCPUs (Intel Xeon), summing to 1.7 min.", "r²SCAN+rVV10 single point, 10 runs (spin-polarised): from 6 s (20 atoms, 50 k-points, light settings) to 18 s (10 atoms, 294 k-points) on 16 vCPUs, summing to 2.1 min.", "r²SCAN+rVV10 relaxation, 2 runs (10 atoms, 128 k-points, spin-polarised, 5 steps): 21 to 22 s each on 16 vCPUs (Intel Xeon).", "r²SCAN+rVV10 single point with band energies (10 atoms, 128 k-points, bands at 85 k-points): 17 s on 16 vCPUs (Intel Xeon).", "Together these used 57 vCPU-minutes."]}}